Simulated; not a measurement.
{"formula": "Co8O2(TeO6)(AsO4)2", "space_group": "P2_1/c", "property": "magnetic ordering temperature, exchange couplings and magnons", "method": {"name": "r²SCAN+U (U = 2.3 eV on Co) fit to collinear orders' energies, with a classical Monte Carlo", "program": "The DFT code and UppASD 6.0.2", "known_error": "On oxides and fluorides with a U it was mostly too low, and came within a quarter of the measured ordering temperature for 7 of 9 in our first test but only 1 of 11 in a second, where it gave 0.1 to 2 times the measured one, and it was far too high for a ferromagnetic iodide."}, "notes": ["These values belong to the calculated collinear order, which may well not be the real one, and another order would have others.", "The couplings are from the energies of collinear orders, with the relaxed crystal held. 25 runs were made, in cells of up to 108 atoms. The k-meshes have 12 to 16 points.", "The Curie–Weiss temperature is much rougher than an ordering temperature, and can have the wrong sign where couplings compete.", "A coupling's neighbours are the number of such pairs that an atom of its first site has, on average.", "With the same couplings, quantum spins S would have mean-field and Curie–Weiss temperatures (S + 1)/S times as large as these classical ones.", "With a U the couplings and magnons may still be too strong. Classical spins order too low, which can hide that in the temperature.", "An element's sites are numbered as they come in the structure.", "The values leave out spin–orbit coupling.", "The remaining notes are on the crystal's structure and ground state.", "The crystal's structure is within 0.1 Å of space group Cmce.", "In our tests on oxides, the gap in r²SCAN with a U missed measured ones by 0.5 eV on average, and was about as often too wide as too narrow.", "r²SCAN+U can choose the wrong magnetic order, or give one to a crystal that really has none.", "With a U, an order of the d orbitals can distort a crystal far more than it really does."], "caution": "Some of these results are doubtful; see the notes after them.", "structure": {"cell": {"a": 12.238, "b": 8.494, "c": 6.033, "beta": 104.05}, "sites": [["Co", "4e", 0.1153, 0.1268, 0.555], ["Co", "4e", 0.1494, 0.7458, 0.3229], ["Co", "4e", 0.2721, 0.0272, 0.1353], ["Co", "4e", 0.3877, 0.7497, 0.9419], ["As", "4e", 0.3797, 0.1086, 0.6882], ["Te", "2a", 0, 0, 0], ["O", "4e", 0.0172, 0.7274, 0.5099], ["O", "4e", 0.1165, 0.0041, 0.8333], ["O", "4e", 0.1186, 0.0063, 0.2777], ["O", "4e", 0.2619, 0.7181, 0.6285], ["O", "4e", 0.2632, 0.23, 0.6297], ["O", "4e", 0.3717, 0.5054, 0.4127], ["O", "4e", 0.3729, 0.505, 0.9561], ["O", "4e", 0.4929, 0.2273, 0.7467]], "relaxed_in": "r²SCAN+U (U = 2.3 eV on Co)", "starting_structure": "a measured one from the Crystallography Open Database"}, "values": {"neel_temperature_K": null, "mean_field_temperature_K": null, "curie_weiss_temperature_K": -79, "model_keeps_the_order": null, "magnon_bandwidth_meV": null, "mean_spins_with_what_they_induce_μB": {"Co2": 3.0, "Co4": 3.0, "Co1": 3.0, "Co3": 3.0}, "chief_couplings": [{"pair": "Co2–Co3", "distance_Å": 3.17, "neighbours": 1, "spins": "opposed", "J_meV": 2.4}, {"pair": "Co1–Co3", "distance_Å": 3.48, "neighbours": 1, "spins": "opposed", "J_meV": -3.6}, {"pair": "Co1–Co3", "distance_Å": 3.66, "neighbours": 1, "spins": "opposed", "J_meV": -3.9}, {"pair": "Co1–Co1", "distance_Å": 3.48, "neighbours": 1, "spins": "opposed", "J_meV": -3.8}, {"pair": "Co2–Co1", "distance_Å": 3.53, "neighbours": 1, "spins": "parallel", "J_meV": -2.7}, {"pair": "Co2–Co1", "distance_Å": 3.62, "neighbours": 1, "spins": "opposed", "J_meV": -2.6}, {"pair": "Co2–Co1", "distance_Å": 3.66, "neighbours": 1, "spins": "opposed", "J_meV": -3.1}, {"pair": "Co2–Co4", "distance_Å": 4.14, "neighbours": 1, "spins": "opposed", "J_meV": -14.0}, {"pair": "Co2–Co4", "distance_Å": 4.14, "neighbours": 1, "spins": "opposed", "J_meV": -11.3}]}, "ground_state": {"method": "r²SCAN+U", "program": "dft", "energy_above_hull_meV_per_atom": 0, "magnetic_order": "antiferromagnetic"}, "notes_on_the_results": {"notes": ["They are fitted to E = −Σ J e·e over pairs of unit vectors, so a positive J favours parallel spins. There are 18 couplings, out to 4.7 Å, which take in those of longer bonds. Of the couplings, 9 are too small to tell from none, and taken as none. The fit has no separate term for one bond within that reach, at 3.67 Å, so its coupling is either missing or taken in by others. The fit misses the energies by 0.91 meV per spin, where those energies span 20 meV per spin. So large a misfit could hide weak couplings that matter, so the results are rough.", "All of one atom's couplings add up to: Co2 +26.0, Co4 +25.3, Co1 +14.4, Co3 +5.15 meV. In such a sum each counts as positive where it favours this order. In the model, parallel spins lie 19 meV per spin above this order, with the structure held.", "Cooled in UppASD, the model ends in a spiral or canted state, 1.6 meV per spin below this order. That gain is 15.1% of the cooled state's energy. In that state the Co2–Co3 pairs at 3.17 Å that are opposed in this order have a mean cosine of +1.00, and the Co2–Co1 pairs at 3.53 Å that are parallel in this order have a mean cosine of −1.00. The gain is under twice what the fit misses its own energies by, so it doesn't show which state is really lower.", "In a classical Monte Carlo (UppASD) the cooled state orders at 34 K, against 104 K in mean field. Since that state isn't the collinear order that was calculated, neither of its temperatures is given as a value. In one direction its order has next to no stiffness, since its layers or chains are hardly coupled or since couplings cancel, and a lone layer or chain of such spins never quite orders. So the Monte Carlo's figure is only an estimate: the temperature at which the order spreads across the finite sample that was simulated, or across one of its layers. Whether and where the real crystal orders would depend on its anisotropy and on quantum fluctuations, which are left out.", "The remaining notes are on the crystal's structure and ground state.", "The crystal's relaxation began in space group Cmce with 54 atoms in the primitive cell, and didn't keep that symmetry."]}, "run_times": {"this_property": ["r²SCAN+U single point, 25 runs (spin-polarised): from 46 s (54 atoms, 16 k-points) to 2.0 min (108 atoms, 12 k-points) on 16 vCPUs (AMD EPYC), summing to 31 min.", "UppASD, classical Heisenberg Monte Carlo temperature scan with the model's ground state (16 spins and 34 couplings per cell, supercells of some thousands of spins): 66 s on 16 vCPUs (AMD EPYC).", "Together these used 8.4 vCPU-hours."]}}